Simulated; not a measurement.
{"title": "the first reaction of Br• near the Ge–Ge back bond of (*Ge)GeBr₃, on Ge(100)-(2×1), with one H on each dimer atom (after 2 HBr)", "sort": "an etchant's first reaction at a bond", "process": "chemical etching, by neutral molecules or atoms in a vacuum, with no ions, light or solvent", "equation": "the surface + Br(g) → Br (on its neighbour Ge41), with none of the surface's bonds parted", "notation": "A star marks an atom that is bound to the rest of the solid, a dot a dangling bond, and (g) one molecule or atom in the gas.", "surface": "Ge(100)-(2×1), with one H on each dimer atom. On the reacting Ge atom, Br took the place of H. The surface had already been through (*Ge)₂(*GeH)GeBr + HBr(g) → (*Ge)₂GeBr₂ + *GeH₂. Then came (*Ge)₂GeBr₂ + HBr(g) → (*Ge)GeBr₃ + *GeH. Each earlier step gave the lowest such product that a search found, whatever its barrier.", "molecules": ["Br, bromine atom"], "method": {"slab": "The slab was cut from the bulk crystal, with 7 atomic layers and an H-capped back. The lowest 2 layers and their H are held. For this record DFT relaxed all but the 32 held atoms of the slab's 84 (Ge₅₆H₂₅Br₃), in a periodic cell of 11.31 by 11.31 Å at 90° (1.28 nm²) that is 27.5 Å high.", "dft": "Plane-wave PAW DFT, with a cutoff of 510 eV (around which the plane waves fade out), a 2×2 mesh of k-points shifted from Γ by 0.5 and 0.5 of a step, Gaussian smearing of 0.01 eV and a dipole correction. Each gas is one molecule in a box, at the same cutoff. Structures were converged on r²SCAN+rVV10's own forces, to 0.03 eV/Å unless a doubt says otherwise, by our optimiser, in which a learned potential only chooses the next point. Each energy is then a single point with a search for lower electronic states, magnetic ones included. The values in HSE06-D3(BJ), rev-vdW-DF2 and RPBE are such single points on r²SCAN+rVV10's structures, and not those methods' own minima or saddles. RPBE has no dispersion term, so can put a state that dispersion binds, as it does a large adsorbed molecule, far too high.", "search": "Paths were searched with the potential PET-MAD (PET-MAD-S 1.6, learned from r²SCAN without spin), with D3(BJ) added. From 2 choices of reacting atoms it relaxed 80 poses with the bonds half made, tried to climb from 10 of them to saddles, and drove the bonds from 26 other starts, and found 7 paths, repeats included. The choices were of these sorts: at the reacting atom; at its neighbour. 3 of the lowest paths were then tried in DFT. The record gives one that runs downhill from the gas if there is one, and otherwise the lowest, preferring those without side reactions. Each saddle has a negative curvature in DFT, and was followed down on both sides. A lower path, or another reaction altogether, may exist. Any barrier between the gas and the path's start wasn't searched for in DFT. Beside those counts, a second search from 28 new starts, with another learned potential, offered DFT two further paths. Paths that begin after some other reaction were refused. That was so for 6 of the first search's tries, so another reaction may come first.", "zero_point_terms": "They are harmonic, from the vibrations of 9 atoms at and around the reacting bonds, with all the others held.", "warnings": "The optimiser's points go through the program's interface for dynamics, which can warn of a trajectory's energy whenever the search jumps to an unrelated structure. A real change of electronic state at a given structure shows against its single point, and is then listed as a doubt."}, "known_errors": ["For five abstractions of H from silanes and germane by H or Br atoms in the gas, whose measured activation energies are 0.03 to 0.22 eV, r²SCAN+rVV10 and HSE06-D3(BJ) gave no barrier, and CCSD(T) on r²SCAN+rVV10's paths was 67% too low, so all missed our mark. The highest step of one atom's removal didn't predict the measured activation energies of eight whole etches of Si and SiO₂, and missed our mark. Three of those, all by halogens or their atoms, had a stage for which no path to a stable product was found, and the other five were off by 0.8 eV on average (about 80%).", "In a random 44 steps with a whole barrier, a harder search from another seed moved that by a mean 0.04 eV (3%), and lowered no highest saddle by over 0.05 eV, but in two it found only a barrier 0.3 or 0.5 eV (5 or 48%) higher. Of eight with a partial or stray path, it lowered one by 1.05 eV (75% of those barriers' mean). Of 11 with no barrier, it gave a saddle in one. ", "Energies are electronic ones, extrapolated to no smearing, with no zero-point, thermal or entropy terms and no spin–orbit coupling. They hold for this slab and coverage, and the slab's size wasn't varied for this case.", "A surface that earlier steps prepared may not be in its lowest form. ", "Only this bond was searched, so the etchant may react more easily at another. "], "doubts": ["Semilocal DFT spreads an unpaired electron too widely, which usually lowers a radical's barriers, and can remove them.", "Spin–orbit coupling is left out. It lowers a free halogen atom more than a bound one, so energies from the gas are too low, slightly for Cl and most for I.", "Some of these results are doubtful; see the notes after them."], "reacting_bonds": {"mechanism_searched": "A search for the cleavage of just this bond found no path from the whole etchant and surface. So this one asked only for the radical's binding to either of its atoms, and the equation tells what followed. A further try then did find a path for that cleavage, which has a record of its own.", "how_the_search_began": "at its neighbour", "bonds_to_form": ["Ge41–Br85"]}, "outcome": "One saddle was found on the path. The etchant first binds elsewhere (Ge52–Br85), so the path starts from there.", "values": [{"quantity": "barrier, from where the etchant first binds", "definition": "The energy of the saddle less that of the path's start.", "eV": {"r²SCAN+rVV10": 0.46, "HSE06-D3(BJ)": 0.53, "rev-vdW-DF2": 0.4, "RPBE": 0.61}, "agreement": "The slab's 3 methods with dispersion span 0.13 eV, or 28% of r²SCAN+rVV10's value.", "zero_point_term_to_add_eV": {"r²SCAN+rVV10": -0.01}}, {"quantity": "saddle's energy from the gas", "definition": "The energy of the saddle less that of the reactants apart. It's negative where the saddle lies below the gas's level.", "eV": {"r²SCAN+rVV10": -0.82, "HSE06-D3(BJ)": -0.68, "rev-vdW-DF2": -1.06, "RPBE": -0.21}, "agreement": "The slab's 3 methods with dispersion agree on the sign, and span 0.38 eV, or 46% of r²SCAN+rVV10's value. RPBE, without dispersion, has the same sign as r²SCAN+rVV10.", "zero_point_term_to_add_eV": {"r²SCAN+rVV10": 0.01}}, {"quantity": "reverse barrier, for a part of the step", "definition": "The energy of the saddle less that of the path's end.", "eV": {"r²SCAN+rVV10": 0.07, "HSE06-D3(BJ)": 0.03, "rev-vdW-DF2": 0.08, "RPBE": 0.17}, "agreement": "The slab's 3 methods with dispersion span 0.05 eV.", "zero_point_term_to_add_eV": {"r²SCAN+rVV10": 0.0}}, {"quantity": "reaction energy", "definition": "The energy of the path's end less that of the reactants apart. It's negative where the step releases energy. The product is the minimum in which this path ends, and may not be the lowest.", "eV": {"r²SCAN+rVV10": -0.89, "HSE06-D3(BJ)": -0.71, "rev-vdW-DF2": -1.13, "RPBE": -0.38}, "agreement": "The slab's 3 methods with dispersion agree on the sign, and span 0.42 eV, or 47% of r²SCAN+rVV10's value. RPBE, without dispersion, has the same sign as r²SCAN+rVV10.", "zero_point_term_to_add_eV": {"r²SCAN+rVV10": 0.0}}], "notes": ["Where two minima follow each other on the path, the saddle between them wasn't located. They can differ in conformation or in bonding.", "In HSE06-D3(BJ) the atoms' moments differ much from r²SCAN+rVV10's in the path's start."], "states": {"about": "All of these are r²SCAN+rVV10's, unless a key names another method. An atom's number is its place in the cell, and a bonded neighbour is any atom within about 1.3 times the sum of the covalent radii, which at a saddle can be a mere contact. Energies count from the surface before the step, with any arriving gas far away. An imaginary wavenumber is from DFT's curvature along a direction that the optimiser's model gave, so its size is a lower limit. Stiff vibrations are the harmonic ones above 1300 cm⁻¹, of the atoms around the reacting bonds alone. Bader's charges are left out where their basins were doubtful, and on a slab with covalent bonds between like atoms, where their signs can mislead. Löwdin's are on another scale, and are too positive by the electrons that their orbitals miss, as their mean shows. Atoms' moments are Hirshfeld's. A slab's gap and edges are those of the whole thin slab at its k-points, surface states and underside included, so they aren't the material's own. Those points omit Γ, so they can overstate even the slab's gap, and serve only to compare states. The dipole is the whole cell's, and is positive where its positive end is on top.", "in_order": [{"state": "the surface before the step", "is": "a minimum", "stiff_vibrations_per_cm": [2106], "bonded_neighbours_Å": {"Ge41": "Ge56 2.46, Ge33 2.49, Ge36 2.50, Ge49 2.54"}, "loewdin_charges_e": {"Ge41": 0.03, "mean of all atoms": 0.03}, "gap_eV": {"r²SCAN+rVV10": 1.37, "HSE06-D3(BJ)": 1.78}, "band_edges_from_the_vacuum_eV": {"r²SCAN+rVV10": {"highest_filled": -5.46, "lowest_empty": -4.09}, "HSE06-D3(BJ)": {"highest_filled": -5.65, "lowest_empty": -3.87}}, "dipole_e_Å": -0.37}, {"state": "the arriving gas", "is": "an atom of Br", "bonded_neighbours_Å": {"Br85": "none"}, "loewdin_charges_e": {"Br85": 0.01, "mean of all atoms": 0.01}, "moments_muB": {"molecule": 1.0, "Br85": 1.0}}, {"state": "the path's start", "is": "a minimum", "energy_eV": -1.29, "lengths_Å": {"Ge41–Br85": 5.31}, "stiff_vibrations_per_cm": [2122], "bonded_neighbours_Å": {"Ge41": "Ge56 2.46, Ge33 2.47, Ge36 2.50, Ge49 2.54", "Br85": "Ge52 2.43"}, "loewdin_charges_e": {"Ge41": 0.04, "Br85": -0.29, "mean of all atoms": 0.03}, "gap_eV": {"r²SCAN+rVV10": 0.0, "HSE06-D3(BJ)": 0.44}, "dipole_e_Å": -0.57, "other_bonds_since_the_reactants": "Ge52–Br85 formed"}, {"state": "intermediate 1", "is": "a minimum", "energy_eV": -1.03, "lengths_Å": {"Ge41–Br85": 4.44}, "other_bonds_since_the_reactants": "Ge48–Br85 formed"}, {"state": "the saddle", "is": "a saddle", "energy_eV": -0.82, "lengths_Å": {"Ge41–Br85": 3.33}, "imaginary_wavenumber_per_cm": 19, "stiff_vibrations_per_cm": [2115], "bonded_neighbours_Å": {"Ge41": "Ge56 2.46, Ge36 2.53, Ge33 2.54, Ge49 2.58", "Br85": "Ge53 2.96"}, "loewdin_charges_e": {"Ge41": 0.08, "Br85": -0.35, "mean of all atoms": 0.03}, "gap_eV": {"r²SCAN+rVV10": 0.0, "HSE06-D3(BJ)": 0.0}, "dipole_e_Å": -0.58, "other_bonds_since_the_reactants": "Ge53–Br85 formed"}, {"state": "the path's end", "is": "a minimum", "energy_eV": -0.89, "lengths_Å": {"Ge41–Br85": 2.73}, "stiff_vibrations_per_cm": [2125], "bonded_neighbours_Å": {"Ge41": "Ge56 2.47, Ge49 2.58, Ge33 2.61, Ge36 2.66, Br85 2.73", "Br85": "Ge41 2.73"}, "loewdin_charges_e": {"Ge41": 0.13, "Br85": -0.3, "mean of all atoms": 0.03}, "gap_eV": {"r²SCAN+rVV10": 0.0, "HSE06-D3(BJ)": 0.0}, "dipole_e_Å": -0.61}]}, "structures": {"about": "Positions in Å of the reacting groups and the atoms that hold them, with the vacuum along +z. The minima and saddles are r²SCAN+rVV10's. The slab is periodic in its plane, so two bonded atoms may be printed a cell apart.", "the path's start": "Ge33 2.75 5.67 12.72; Ge36 5.71 2.93 12.60; Ge41 4.13 4.15 14.10; Ge49 4.61 5.39 16.26; Ge52 -2.11 2.57 15.72; Ge53 -0.58 6.23 15.28; Ge56 3.31 2.17 15.32; Br85 -0.12 2.95 17.05", "the saddle": "Ge33 2.77 5.66 12.84; Ge36 5.73 2.93 12.65; Ge41 4.17 4.09 14.26; Ge49 5.03 5.23 16.41; Ge52 -2.41 2.41 15.28; Ge53 -0.68 6.30 15.36; Ge56 3.35 2.04 15.35; Br85 1.22 4.09 15.81", "the path's end": "Ge33 2.83 5.69 12.81; Ge36 5.67 2.90 12.65; Ge41 4.11 4.10 14.44; Ge49 5.29 5.03 16.54; Ge52 -2.49 2.42 15.30; Ge53 -0.68 6.28 15.33; Ge56 3.35 1.95 15.39; Br85 2.01 4.74 16.07"}, "notes_on_the_results": {"doubts": ["Another proposed path, which might be lower, came to nothing in DFT. The etchant had already reacted where the path began.", "One of the potential's lowest adsorbed complexes reacted as DFT relaxed it, by this step or another, so there may be a way with no barrier.", "In the path's start, intermediate 1, the saddle and the path's end the total moment doesn't fit the number of electrons, since levels are partly filled over the k-points. That is no true spin state of one reacting site."]}, "run_times": ["r²SCAN+rVV10 relaxation, with the learned potential PET-MAD choosing the steps, 15 runs (80 to 85 atoms): 49 to 4,324 s each on 16 vCPUs (AMD EPYC, AMD EPYC 9755, Intel Xeon, Intel Xeon 6975P-C).", "r²SCAN+rVV10 single point, with a search for lower electronic states, 22 runs (80 to 85 atoms): 112 to 833 s each on 16 vCPUs (AMD EPYC, AMD EPYC 9755, Intel Xeon, Intel Xeon 6975P-C, Intel Xeon Platinum 8259CL).", "search for the lowest product with the learned potential PET-MAD and D3(BJ), 3 runs (82 to 85 atoms): 69 to 154 s each on 16 vCPUs (AMD EPYC, Intel Xeon).", "r²SCAN+rVV10 relaxation of a molecule in the DFT code, with the learned potential PET-MAD choosing the steps, 5 runs (1 to 5 atoms): 11 to 67 s each on 8 vCPUs (AMD EPYC, AMD EPYC 9755, Intel Xeon).", "r²SCAN+rVV10 single point of a molecule in the DFT code, with a search for lower electronic states, 5 runs (1 to 5 atoms): 13 to 83 s each on 8 vCPUs (AMD EPYC, AMD EPYC 9755, Intel Xeon).", "relaxations with the learned potential PET-MAD and D3(BJ) (84 atoms): 242 s on 8 vCPUs (AMD EPYC).", "search for the step's paths with the learned potential PET-MAD and D3(BJ), 2 runs (85 atoms): 2,741 to 3,837 s each on 16 vCPUs (AMD EPYC, Intel Xeon).", "starts for a second search with the learned potential PET-MAD and D3(BJ), 2 runs (85 atoms): 167 to 424 s each on 8 vCPUs (AMD EPYC).", "searches for saddles and their ends with a learned potential, and not DFT, 2 runs (85 atoms): 305 to 398 s each on one shared H100.", "first guesses at the step's saddles with the learned potential PET-MAD and D3(BJ) (85 atoms): 419 s on 16 vCPUs (AMD EPYC).", "relaxations with a learned potential, and not DFT (80 atoms): 5 s on one shared H100.", "checks of the proposed structures with the learned potential PET-MAD and D3(BJ) (85 atoms): 33 s on 8 vCPUs (AMD EPYC).", "rev-vdW-DF2 single point of a molecule in the DFT code, with a search for lower electronic states, 2 runs (1 to 5 atoms): 54 to 55 s each on 8 vCPUs (AMD EPYC, Intel Xeon).", "RPBE single point of a molecule in the DFT code, with a search for lower electronic states, 2 runs (1 to 5 atoms): 26 to 29 s each on 8 vCPUs (AMD EPYC, Intel Xeon).", "HSE06-D3(BJ) single point of a molecule in the DFT code, with a search for lower electronic states, 2 runs (1 to 5 atoms): 24 to 79 s each on 8 vCPUs (AMD EPYC, Intel Xeon).", "rev-vdW-DF2 single point, with a search for lower electronic states, 3 runs (80 to 84 atoms): 107 to 240 s each on 16 vCPUs (AMD EPYC, Intel Xeon).", "RPBE single point, with a search for lower electronic states, 3 runs (80 to 84 atoms): 72 to 194 s each on 16 vCPUs (AMD EPYC, Intel Xeon).", "HSE06-D3(BJ) single point, with a search for lower electronic states, 3 runs (80 to 84 atoms): 21 to 35 s each on one H100.", "r²SCAN+rVV10 force constants by finite differences in the DFT code, 11 runs (80 to 85 atoms): 1,118 to 3,920 s each on 16 vCPUs (AMD EPYC 9755, Intel Xeon 6975P-C).", "r²SCAN+rVV10 force constants by finite differences in the DFT code, 2 runs (1 to 5 atoms): 67 to 158 s each on 8 vCPUs (AMD EPYC, Intel Xeon).", "single points on a second search's paths with the learned potential PET-MAD and D3(BJ) (85 atoms): 74 s on 4 vCPUs (Intel Xeon).", "r²SCAN+rVV10 search for saddles and their ends in the DFT code, with the learned potential PET-MAD choosing the steps, 2 runs (85 atoms): 2,338 to 13,928 s each on 16 vCPUs (AMD EPYC, Intel Xeon).", "rev-vdW-DF2 single points on 3 structures in the DFT code, with a search for lower electronic states (85 atoms): 1,107 s on 16 vCPUs (Intel Xeon).", "RPBE single points on 3 structures in the DFT code, with a search for lower electronic states (85 atoms): 1,010 s on 16 vCPUs (Intel Xeon).", "HSE06-D3(BJ) single points on 3 structures in the DFT code, with a search for lower electronic states (85 atoms): 85 s on one H100.", "search for open lines to the bond with the learned potential PET-MAD and D3(BJ) (85 atoms): 541 s on 16 vCPUs (Intel Xeon).", "r²SCAN+rVV10 search for a direct attack in the DFT code, with the learned potential PET-MAD choosing the steps, 5 runs (85 atoms): 3,705 to 7,418 s each on 16 vCPUs (Intel Xeon).", "rev-vdW-DF2 single points on 4 structures in the DFT code, with a search for lower electronic states (85 atoms): 732 s on 16 vCPUs (AMD EPYC 9755).", "RPBE single points on 4 structures in the DFT code, with a search for lower electronic states (85 atoms): 767 s on 16 vCPUs (Intel Xeon 6975P-C).", "HSE06-D3(BJ) single points on 4 structures in the DFT code, with a search for lower electronic states (85 atoms): 128 s on one H100."]}